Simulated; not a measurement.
{"formula": "CeRu2P2", "space_group": "I4/mmm", "property": "Bader charges", "method": {"name": "r²SCAN, with Bader's analysis of the density", "program": "our DFT code", "known_error": "In our tests on over 100 crystals, our DFT code's and VASP's mean charges of an element differed by 0.01 e in the median, and by about 0.3 e at most, in perchlorates, where our DFT code's match a calculation with all the electrons."}, "notes": ["A Bader charge is not an oxidation state: in a salt it's usually smaller, and in an alloy it also counts how the atoms share the space.", "Our own script averages the atoms' charges, and gives any maximum of the density on a bond between two like atoms of a non-metal or metalloid to those atoms.", "Electrons between the atoms, as in an electride, count as an atom's unless the density has a maximum there.", "The remaining notes are on the crystal's structure and ground state.", "r²SCAN leaves the 4f electron of trivalent Ce at the Fermi level, which can make an insulator a metal. A partly filled 4f shell has several states in r²SCAN, and a calculation can end in one that is up to 0.1 eV per atom above the lowest.", "r²SCAN can give a metal moments that are too large, or that the real one lacks, and can choose the wrong order."], "caution": "The crystal's structure or ground state is in some doubt; see the notes after the results.", "values": {"mean_charges_e": {"Ce": 1.54, "Ru": -0.24, "P": -0.53}, "mean_basin_volumes_Å3": {"Ce": 18.6, "Ru": 15.7, "P": 15.4}}, "structure": {"cell": {"a": 4.059, "c": 9.802}, "sites": [["Ce", "2a", 0, 0, 0], ["Ru", "4d", 0, 0.5, 0.25], ["P", "4e", 0, 0, 0.3714]], "relaxed_in": "r²SCAN", "starting_structure": "a calculated one from the Materials Project"}, "ground_state": {"method": "r²SCAN", "program": "our DFT code", "energy_above_hull_meV_per_atom": 0, "magnetic_order": "ferromagnetic", "kind_of_order_is_decided_in_this_method": false}, "notes_on_the_results": {"notes": ["The remaining notes are on the crystal's structure and ground state.", "Learned potentials relaxed some other structures of this formula and put them higher, and DFT didn't calculate them, so one may still be lower.", "The magnetic order is undecided, since the lowest states are too close to rank with confidence."]}, "run_times": {"this_property": ["Our DFT code, r²SCAN single point with Bader charges (5 atoms, 1,152 k-points, spin-polarised): 73 s on 4 vCPUs (AMD EPYC)."]}}